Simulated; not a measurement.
{"material": "amorphous SiO₂/largely crystalline HfO₂ with an oxide layer of 75% Ga and 25% Eu", "family": "dipole layers between amorphous silica and largely crystalline hafnia", "design": {"dopant": "Eu", "codopant": "Ga", "share": 75}, "added_cations_1e14_per_cm2": {"Eu": 1.81, "Ga": 5.44}, "method": "Learned potentials made this structure. NEP89 quenched the two films, and PET-MAD relaxed them, and then, with every mass set to 25 u, melted the middle of the stack at 5000 K, held it at 3200 K for 4.5 ps, cooled it to 1400 K in 9 ps and then to 100 K, and relaxed it. r²SCAN in VASP at 420 eV (PAW, Γ point, dipole correction) then relaxed it for up to 12 steps, towards 0.12 eV/Å. Atoms tagged 0 stayed where the potentials put them, and those tagged 2 moved as one body. A threshold shift is the vacuum step of a blank, which is the same stack with a layer of HfO₂, less this stack's. The learned potential is poor for open 4f shells, so it melted Y in place of Eu, and only the DFT relaxation tells the two apart. There Eu is trivalent, with its 4f electrons held in the core, so their levels are left out of the gap. Our DFT code has no PAW file of Eu, Gd or Yb with 4f in the core, so VASP calculated these cells. The undoped ones are our DFT code's.", "check_against_measurements": "This method missed its check: for six elements, differences between mean shifts were 0.32 V off, where 0.25 was allowed and predicting no change gives 0.44. That supports a large change's direction, and not its size. The other quantities are unchecked. No measured shift was compared for Eu. No measured shift was compared for Ga.", "limits": "There is no silicon channel, gate metal or fixed charge, and the layer was put at the interface by hand. The potentials have no explicit long-range electrostatics. PET-MAD's energies favour large dipoles more than r²SCAN's do, so it probably exaggerates differences between layers. The slab's free faces can set its gap. The melt's height is fixed by an assumed volume for each oxide, which the added thickness mostly repeats.", "note": "This is one small glass. Its step scatters from glass to glass by 0.6 to 1.2 V, depending on the layer, so only the mean of many is a prediction. A state's shares are of its weight inside VASP's PAW spheres, and another division would give other shares.", "zero_of_the_shifts": "The blank only adds HfO₂ to HfO₂, which should shift nothing, yet its vacuum step lies 0.26 ± 0.05 V from that of the stack with no layer, for an unknown cause. So the zero of these shifts is unsure by about that much, and those from the blank were mostly more negative than the measured ones. This layer's mean shift is negative from the blank and positive from the stack with no layer, so the calculation doesn't show which way it moves a threshold.", "threshold_shift_of_all_cells_V": {"mean": -0.096, "standard_error": 0.076, "cells": 128, "mean_from_the_stack_with_no_layer": 0.169}, "r2SCAN": {"vacuum_step_hafnia_less_silica_eV": -1.274, "slab_gap_eV": 3.96, "highest_filled_state_shares": {"O": 0.93, "Si": 0.0, "Hf": 0.07, "Ga": 0.0, "Eu": 0.0}, "lowest_empty_state_shares": {"O": 0.44, "Si": 0.03, "Hf": 0.11, "Ga": 0.39, "Eu": 0.04}, "threshold_shift_V": -0.002, "largest_force_left_eV_per_angstrom": 0.072, "dopants": {"Eu": {"effective_coordination_number": 4.95, "oxygen_bond_angstrom": 2.297, "share_of_its_oxygens_on_Si": 0.67, "share_of_its_oxygens_on_Hf": 0.33}, "Ga": {"effective_coordination_number": 4.18, "oxygen_bond_angstrom": 1.876, "share_of_its_oxygens_on_Si": 0.35, "share_of_its_oxygens_on_Hf": 0.7}}, "Si_O_Si_bridges": 41, "oxygens_on_one_Si": 14, "O_O_bonds": 0}, "structure_from_the_learned_potentials": {"cell_angstrom": [10.5, 10.5, 29.0], "elements": "O O O O O O Si O Si Si Si O O O O O Si Si Si O O O O O O Si Si Si O O O Si O O O O Si O O O O Si O O O O Si Si O O Si Si O O Si O O O O O Si Si Si Si O O O Si O O O Si O O Hf O O Hf Hf Hf O O O Hf O O O O Hf O O O Hf O O Hf O O O O Hf O Hf O O Hf O O O O O O Hf Hf Hf O Hf Hf O O O Hf Hf O Hf O O O Hf O Hf O O O O O O O O Hf Hf O O Hf Ga O Ga O O O O O O O O Ga Ga O O Eu Eu Ga Ga O", "tags": "01000110010010111010110110011101111010000110111101110000110000011010101022221112112112212212212122211122122221112211111112221112121121212122221111111111111111111111", "positions_angstrom": [[2.609, 7.785, 8.329], [7.892, 10.312, 12.592], [5.663, 5.964, 8.546], [4.306, 8.141, 6.381], [8.296, 1.01, 6.218], [9.054, 9.388, 10.331], [0.626, 2.144, 11.632], [8.242, 5.737, 7.541], [5.286, 4.387, 8.48], [8.779, 5.553, 10.633], [10.488, 8.053, 6.495], [6.395, 3.799, 7.471], [3.518, 7.972, 13.136], [2.153, 3.563, 5.761], [5.284, 3.86, 9.994], [1.08, 9.864, 9.484], [1.134, 6.226, 11.079], [8.825, 5.439, 6.055], [1.302, 8.301, 9.126], [3.838, 4.085, 7.818], [4.148, 2.905, 12.24], [1.854, 5.718, 12.4], [0.274, 1.742, 6.051], [0.086, 3.269, 12.625], [4.163, 7.12, 16.709], [6.728, 1.001, 6.548], [0.624, 3.317, 6.295], [1.484, 0.47, 13.954], [8.008, 6.677, 9.733], [10.056, 1.107, 10.946], [6.477, 1.127, 8.176], [5.661, 0.278, 9.311], [10.038, 6.168, 11.509], [6.555, 9.944, 10.366], [4.721, 1.31, 10.121], [6.797, 8.0, 7.565], [0.522, 3.994, 9.414], [1.538, 8.068, 5.977], [9.853, 0.628, 8.246], [2.889, 5.972, 6.306], [6.051, 10.086, 6.124], [7.216, 6.453, 12.78], [1.242, 2.83, 10.282], [4.785, 4.361, 5.401], [4.793, 0.025, 12.93], [1.358, 5.34, 9.747], [4.152, 9.279, 13.746], [10.108, 0.018, 9.74], [9.567, 6.902, 5.757], [9.447, 4.303, 9.83], [5.447, 8.046, 16.355], [7.714, 9.315, 11.276], [9.976, 4.324, 5.725], [4.895, 9.647, 8.446], [7.15, 6.618, 8.358], [6.222, 2.207, 5.564], [8.452, 6.509, 13.881], [1.431, 7.721, 10.626], [7.487, 4.775, 5.292], [0.604, 3.731, 7.85], [3.409, 4.463, 6.284], [5.507, 8.925, 7.127], [6.265, 3.812, 5.85], [5.196, 2.604, 11.006], [0.237, 10.018, 14.135], [0.049, 7.833, 8.147], [7.329, 7.901, 11.966], [2.859, 7.511, 6.746], [7.702, 5.225, 11.787], [9.984, 9.557, 6.146], [5.174, 8.843, 14.972], [9.77, 0.587, 6.639], [8.897, 3.631, 21.694], [1.904, 8.882, 21.701], [7.147, 10.295, 22.179], [3.647, 1.236, 23.708], [0.186, 4.783, 19.949], [3.912, 1.737, 13.81], [1.975, 3.608, 19.502], [5.399, 2.383, 23.282], [2.416, 10.186, 17.923], [1.837, 1.823, 14.794], [3.652, 8.927, 23.659], [7.115, 5.846, 18.227], [1.819, 4.927, 17.776], [1.9, 6.16, 21.891], [7.15, 6.486, 23.703], [5.808, 1.769, 14.474], [7.148, 5.045, 22.178], [1.899, 3.632, 21.697], [5.648, 4.248, 17.903], [5.402, 3.629, 21.695], [3.648, 10.295, 22.183], [8.917, 10.021, 17.852], [8.898, 8.88, 21.697], [1.859, 3.445, 16.087], [0.15, 6.486, 23.706], [5.397, 0.908, 21.894], [7.149, 1.237, 23.704], [10.347, 3.546, 15.641], [10.316, 6.127, 17.979], [2.173, 2.435, 17.835], [8.898, 2.383, 23.279], [3.65, 3.678, 23.653], [3.532, 7.851, 19.704], [1.901, 7.631, 23.283], [1.899, 0.91, 21.893], [0.148, 1.238, 23.706], [3.651, 6.484, 23.704], [3.638, 2.415, 19.909], [6.786, 7.043, 16.363], [3.47, 4.978, 19.891], [0.149, 10.297, 22.182], [3.649, 5.045, 22.177], [8.932, 0.403, 19.522], [7.438, 2.133, 19.601], [5.595, 3.048, 19.571], [3.305, 6.399, 18.425], [7.103, 4.735, 20.012], [9.975, 6.632, 16.084], [8.121, 9.249, 15.321], [5.4, 7.632, 23.279], [1.899, 2.383, 23.281], [0.148, 8.928, 23.657], [5.404, 8.912, 19.603], [3.818, 10.235, 20.023], [7.497, 1.563, 16.622], [8.899, 0.907, 21.891], [1.91, 9.129, 19.459], [5.397, 8.88, 21.694], [5.804, 2.842, 16.318], [7.063, 10.017, 20.049], [5.4, 6.157, 21.889], [10.147, 2.069, 19.333], [7.146, 8.928, 23.654], [8.697, 6.996, 18.623], [7.149, 3.679, 23.655], [8.613, 1.643, 14.162], [0.146, 3.679, 23.652], [0.149, 5.047, 22.179], [8.9, 7.632, 23.282], [8.9, 6.159, 21.892], [0.176, 10.037, 20.093], [8.938, 3.568, 19.617], [7.052, 1.484, 13.119], [5.887, 9.277, 17.422], [8.669, 2.798, 15.671], [2.89, 10.222, 14.372], [7.279, 3.974, 15.63], [5.782, 6.119, 13.362], [6.665, 2.335, 11.616], [2.01, 5.05, 14.905], [5.711, 7.02, 18.972], [1.691, 1.111, 12.436], [5.124, 1.679, 17.948], [7.463, 10.233, 16.838], [3.423, 1.098, 18.499], [1.399, 7.374, 18.508], [3.931, 3.125, 15.443], [3.656, 5.944, 13.643], [0.059, 5.073, 13.838], [8.429, 7.387, 15.488], [8.989, 10.328, 14.111], [8.862, 4.551, 17.892]]}, "structure_after_r2SCAN": {"cell_angstrom": [10.5, 10.5, 29.0], "elements": "O O O O O O Si O Si Si Si O O O O O Si Si Si O O O O O O Si Si Si O O O Si O O O O Si O O O O Si O O O O Si Si O O Si Si O O Si O O O O O Si Si Si Si O O O Si O O O Si O O Hf O O Hf Hf Hf O O O Hf O O O O Hf O O O Hf O O Hf O O O O Hf O Hf O O Hf O O O O O O Hf Hf Hf O Hf Hf O O O Hf Hf O Hf O O O Hf O Hf O O O O O O O O Hf Hf O O Hf Ga O Ga O O O O O O O O Ga Ga O O Eu Eu Ga Ga O", "tags": "01000110010010111010110110011101111010000110111101110000110000011010101022221112112112212212212122211122122221112211111112221112121121212122221111111111111111111111", "positions_angstrom": [[2.609, 7.785, 8.329], [8.006, 10.246, 12.554], [5.663, 5.964, 8.546], [4.306, 8.141, 6.381], [8.296, 1.01, 6.218], [9.105, 9.356, 10.285], [0.594, 2.187, 11.614], [8.242, 5.737, 7.541], [5.286, 4.387, 8.48], [8.782, 5.558, 10.642], [10.488, 8.053, 6.495], [6.395, 3.799, 7.471], [3.676, 8.177, 13.037], [2.153, 3.563, 5.761], [5.324, 3.841, 9.984], [1.113, 9.896, 9.446], [1.142, 6.271, 11.061], [8.825, 5.439, 6.055], [1.308, 8.326, 9.112], [3.838, 4.085, 7.818], [4.184, 2.942, 12.235], [1.873, 5.808, 12.393], [0.274, 1.742, 6.051], [0.046, 3.31, 12.602], [4.29, 7.27, 16.689], [6.728, 1.001, 6.548], [0.624, 3.317, 6.295], [1.608, 0.61, 13.928], [7.994, 6.661, 9.736], [10.06, 1.111, 10.93], [6.477, 1.127, 8.176], [5.67, 0.275, 9.312], [10.046, 6.216, 11.473], [6.605, 9.961, 10.346], [4.727, 1.298, 10.131], [6.797, 8.0, 7.565], [0.519, 4.02, 9.405], [1.538, 8.068, 5.977], [9.853, 0.628, 8.246], [2.889, 5.972, 6.306], [6.051, 10.086, 6.124], [7.256, 6.501, 12.786], [1.234, 2.858, 10.272], [4.785, 4.361, 5.401], [5.113, 0.189, 12.947], [1.354, 5.368, 9.739], [4.355, 9.443, 13.681], [10.131, 0.025, 9.727], [9.567, 6.902, 5.757], [9.448, 4.315, 9.834], [5.578, 8.196, 16.336], [7.766, 9.293, 11.228], [9.976, 4.324, 5.725], [4.895, 9.647, 8.446], [7.15, 6.618, 8.358], [6.222, 2.207, 5.564], [8.512, 6.653, 13.849], [1.438, 7.767, 10.616], [7.487, 4.775, 5.292], [0.604, 3.731, 7.85], [3.409, 4.463, 6.284], [5.507, 8.925, 7.127], [6.265, 3.812, 5.85], [5.23, 2.594, 11.009], [0.392, 10.147, 14.225], [0.049, 7.833, 8.147], [7.302, 7.895, 11.894], [2.859, 7.511, 6.746], [7.744, 5.24, 11.836], [9.984, 9.557, 6.146], [5.298, 8.964, 14.939], [9.77, 0.587, 6.639], [9.046, 3.825, 21.618], [2.053, 9.076, 21.625], [7.297, 10.49, 22.103], [3.797, 1.43, 23.632], [0.322, 4.971, 19.891], [4.011, 1.939, 13.895], [2.116, 3.801, 19.458], [5.548, 2.577, 23.206], [2.558, 10.372, 17.866], [1.992, 1.957, 14.78], [3.802, 9.122, 23.583], [7.264, 6.048, 18.223], [1.919, 5.095, 17.728], [2.05, 6.354, 21.815], [7.299, 6.681, 23.627], [5.853, 1.859, 14.586], [7.298, 5.24, 22.102], [2.049, 3.827, 21.62], [5.831, 4.452, 17.87], [5.552, 3.823, 21.619], [3.798, 10.489, 22.106], [9.067, 10.219, 17.785], [9.048, 9.074, 21.621], [1.926, 3.594, 16.07], [0.3, 6.681, 23.629], [5.547, 1.103, 21.817], [7.299, 1.432, 23.628], [10.434, 3.568, 15.625], [10.435, 6.294, 17.928], [2.296, 2.614, 17.812], [9.048, 2.578, 23.203], [3.8, 3.872, 23.577], [3.683, 8.068, 19.573], [2.051, 7.826, 23.207], [2.049, 1.104, 21.817], [0.298, 1.432, 23.63], [3.8, 6.679, 23.628], [3.79, 2.642, 19.865], [6.9, 7.184, 16.357], [3.576, 5.204, 19.827], [0.299, 10.491, 22.106], [3.799, 5.24, 22.101], [9.078, 0.588, 19.457], [7.575, 2.334, 19.569], [5.752, 3.244, 19.527], [3.357, 6.591, 18.365], [7.26, 4.929, 19.971], [10.086, 6.743, 16.023], [8.229, 9.377, 15.3], [5.549, 7.826, 23.203], [2.049, 2.577, 23.205], [0.298, 9.122, 23.581], [5.55, 9.119, 19.549], [3.948, 10.441, 19.971], [7.601, 1.751, 16.644], [9.048, 1.101, 21.815], [2.041, 9.319, 19.393], [5.547, 9.075, 21.618], [5.928, 3.058, 16.289], [7.212, 10.217, 19.982], [5.549, 6.352, 21.813], [10.273, 2.256, 19.272], [7.296, 9.123, 23.578], [8.857, 7.203, 18.558], [7.299, 3.874, 23.579], [8.561, 1.643, 14.096], [0.296, 3.874, 23.576], [0.298, 5.242, 22.102], [9.049, 7.826, 23.206], [9.05, 6.353, 21.815], [0.329, 10.244, 20.023], [9.077, 3.748, 19.563], [6.914, 1.272, 13.107], [6.0, 9.449, 17.373], [8.736, 2.846, 15.544], [3.092, 10.432, 14.235], [7.407, 4.104, 15.517], [5.845, 6.185, 13.423], [6.673, 2.294, 11.648], [2.003, 5.209, 14.939], [5.94, 7.261, 18.985], [1.683, 1.195, 12.403], [5.259, 1.898, 17.908], [7.588, 10.412, 16.791], [3.565, 1.292, 18.471], [1.503, 7.566, 18.464], [4.023, 3.384, 15.414], [3.683, 6.112, 13.684], [0.023, 5.173, 13.832], [8.537, 7.528, 15.464], [9.128, 10.402, 14.046], [8.986, 4.755, 17.855]]}, "run_times": ["melt and quench of 2 cells with the learned potential PET-MAD, 64 runs (164 atoms): 3,142 to 5,667 s each on 4 vCPUs (AMD EPYC).", "r²SCAN relaxation in VASP, 128 runs (164 atoms): 1,102 to 7,473 s each on 16 vCPUs (AMD EPYC, Intel Xeon).", "HSE06 single point in VASP, 4 runs (164 atoms): 1,458 to 1,995 s each on 16 vCPUs (AMD EPYC, Intel Xeon)."]}